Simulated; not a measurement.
{"formula": "NiMnPdS4", "space_group": "Imma", "property": "Bader charges", "method": {"name": "r²SCAN, with Bader's analysis of the density", "program": "our DFT code", "known_error": "In our tests on over 100 crystals, our DFT code's and VASP's mean charges of an element differed by 0.01 e in the median, and by about 0.3 e at most, in perchlorates, where our DFT code's match a calculation with all the electrons."}, "notes": ["Sites are numbered by element in the order of the structure's list, and are given only where an element's atoms differ by 0.05 e or more.", "A Bader charge is not an oxidation state: in a salt it's usually smaller, and in an alloy it also counts how the atoms share the space.", "Our own script averages the atoms' charges, and gives any maximum of the density on a bond between two like atoms of a non-metal or metalloid to those atoms.", "Electrons between the atoms, as in an electride, count as an atom's unless the density has a maximum there.", "The remaining notes are on the crystal's structure and ground state.", "Without a U, r²SCAN can turn an insulating sulfide or selenide with moments into a metal, as r²SCAN did GaV₄S₈ in our tests, though most such metals had no gap in HSE06 either.", "r²SCAN can give a metal moments that are too large, or that the real one lacks, and can choose the wrong order."], "structure": {"cell": {"a": 6.891, "b": 6.976, "c": 9.71}, "sites": [["Ni", "4a", 0, 0, 0], ["Mn", "4c", 0.25, 0.25, 0.25], ["Pd", "4e", 0, 0.25, 0.6257], ["S", "8h", 0, 0.0217, 0.2347], ["S", "8i", 0.2233, 0.25, 0.0103]], "relaxed_in": "r²SCAN", "starting_structure": "a calculated one from the Alexandria database"}, "values": {"mean_charges_e": {"Ni": 0.74, "Mn": 1.29, "Pd": 0.32, "S": -0.59}, "charges_of_unlike_sites_e": {"S1": -0.62, "S2": -0.56}, "mean_basin_volumes_Å3": {"Ni": 9.6, "Mn": 9.2, "Pd": 19.3, "S": 19.6}}, "ground_state": {"method": "r²SCAN", "program": "our DFT code", "energy_above_hull_meV_per_atom": 73, "magnetic_order": "ferrimagnetic"}, "run_times": {"this_property": ["Our DFT code, r²SCAN single point with Bader charges (14 atoms, 8×8×8 k-mesh, spin-polarised): 68 s on 16 vCPUs (AMD EPYC)."]}}